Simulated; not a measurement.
{"formula": "Na2PbHgBr6", "space_group": "R3", "property": "effective masses", "method": {"name": "r²SCAN+rVV10 without spin–orbit coupling or phonons, as the bare bands' conductivity masses, averaged over each edge's carriers at 300 K", "program": "The DFT code and BoltzTraP2 26.3.1", "known_error": "In our tests against HSE06 with spin–orbit coupling, r²SCAN's mean masses were 8% off for the electrons of 12 semiconductors and 13% off for the holes of nine, which were mostly too light."}, "notes": ["A carrier's mass is the harmonic mean over directions.", "The distance to the next band is the least at one k-point, among the states within 0.1 eV of the edge.", "Spin–orbit coupling on its heavy atoms can change the masses markedly.", "Coordinates of k are in the reciprocal axes of the conventional cell.", "The remaining notes are on the crystal's structure and ground state.", "Without spin–orbit coupling, the gap in r²SCAN+rVV10 of a halide of Tl or Pb is typically about 10% too narrow.", "With spin–orbit coupling a gap in r²SCAN+rVV10 is usually too narrow, so it needn't be nearer the real one than the gap without."], "structure": {"cell": {"a": 7.313, "c": 19.88}, "sites": [["Na", "3a", 0, 0, 0], ["Na", "3a", 0, 0, 0.4972], ["Pb", "3a", 0, 0, 0.1946], ["Hg", "3a", 0, 0, 0.6932], ["Br", "9b", 0.0181, 0.3404, 0.7596], ["Br", "9b", 0.0289, 0.6595, 0.2646]], "relaxed_in": "r²SCAN+rVV10", "starting_structure": "a calculated one from the Alexandria database"}, "values": {"electron_mass_mₑ": 0.97, "electron_masses_by_direction_mₑ": {"in the ab plane": 1.0, "along c": 0.84}, "electron_density_of_states_mass_mₑ": 2.1, "effective_density_of_conduction_states_at_300_K_per_cm3": 7.7e+19, "conduction_bottom_at": "zone-boundary point k = (0.5, 0, 0.5)", "distance_to_the_next_conduction_band_eV": 2.11, "hole_mass_mₑ": 1.6, "hole_masses_by_direction_mₑ": {"in the ab plane": 1.8, "along c": 1.3}, "hole_density_of_states_mass_mₑ": 3.6, "effective_density_of_valence_states_at_300_K_per_cm3": 1.7e+20, "valence_top_at": "zone-boundary point k = (0, 0.5, 1)", "distance_to_the_next_valence_band_eV": 0.55}, "ground_state": {"method": "r²SCAN+rVV10", "program": "dft", "energy_above_hull_meV_per_atom": 43, "magnetic_order": "none"}, "run_times": {"this_property": ["r²SCAN+rVV10 single point with band energies, 5 runs (10 atoms, 50 k-points): from 4 s (bands at 40 k-points) to 23 s (bands at 320 k-points) on 16 vCPUs, summing to 82 s.", "BoltzTraP2, band interpolation and Boltzmann transport (10 atoms, 2 bands, 551 irreducible k-points): 5 s on 4 vCPUs (AMD EPYC).", "Together these used 22 vCPU-minutes."]}}